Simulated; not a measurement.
{"formula": "MgZn3O4", "space_group": "Cm", "property": "Pockels effect", "method": {"name": "r²SCAN perturbation theory for χ⁽²⁾, the Raman tensors, the Born charges and the vibrations at Γ, in a clamped cell at 0 K and at low optical frequency", "program": "The DFT code, with our own scripts for combining those by Veithen, Gonze and Ghosez's formula", "known_error": "In our tests on ten bulk crystals with gaps over 1.5 eV in r²SCAN, a main entry was typically 16% from the measured one and 0.6 to 1.3 times it, but three or four times off against films of AlN and GaN, and other entries were rougher."}, "notes": ["r is in Voigt's notation, with x along a, y along b and z normal to both. Symmetry gives the entries that aren't listed, and all change sign in the inverted crystal.", "Each largest value is over all polarisations of the light and directions of the field. The field's sense, which isn't given, is the one that makes r positive, and its parts' signs follow that.", "A field E changes the refractive index n by −n³rE/2.", "A direction in square brackets is a lattice vector's.", "The electrons' and the ions' parts are given for the six largest entries only.", "r²SCAN can make the gap of an oxide of Zn far too narrow and the electrons' response too large, as in our tests it made ZnO's d₃₃ three times what Zu et al. (arXiv:2304.14532) measured.", "The remaining notes are on the crystal's structure and ground state.", "The gap of an oxide of Zn, Cd, In or tetravalent Sn in r²SCAN is often half the real one."], "structure": {"cell": {"a": 11.784, "b": 3.25, "c": 5.609, "beta": 118.43}, "sites": [["Mg", "2a", 0, 0, 0], ["Zn", "2a", 0.2474, 0, 0.9094], ["Zn", "2a", 0.4985, 0, 0.495], ["Zn", "2a", 0.7481, 0, 0.4147], ["O", "2a", 0.0565, 0, 0.7219], ["O", "2a", 0.3064, 0, 0.3042], ["O", "2a", 0.5571, 0, 0.2204], ["O", "2a", 0.8096, 0, 0.8084]], "relaxed_in": "r²SCAN", "starting_structure": "a calculated one from the Materials Project"}, "values": {"largest_r_pm_per_V": 3.42, "largest_n3r_pm_per_V": 25.8, "largest_n3r_over_the_permittivity_along_the_field_pm_per_V": 3.0, "of_the_largest_r": {"light_polarised": "along [101]", "field": "along [101]", "electrons_part_pm_per_V": 2.85, "ions_part_pm_per_V": 0.57, "clamped_permittivity_along_the_field": 8.58, "vibrations_that_give_most": [{"frequency_cm-1": 388, "part_pm_per_V": 0.4, "kinetic_energy": "77% on O and 15% on Zn"}, {"frequency_cm-1": 500, "part_pm_per_V": 0.11, "kinetic_energy": "66% on O and 33% on Mg"}, {"frequency_cm-1": 323, "part_pm_per_V": 0.08, "kinetic_energy": "48% on Zn, 30% on Mg and 23% on O"}]}, "r_pm_per_V": {"r51": -2.19, "r13": -2.09, "r11": -1.44, "r21": 1.39, "r33": 1.36, "r62": 1.23, "r42": 0.47, "r23": 0.43, "r53": -0.43, "r31": -0.2}, "electrons_parts_pm_per_V": {"r51": -1.7, "r13": -1.69, "r11": -1.29, "r21": 1.14, "r33": 1.3, "r62": 1.14}, "ions_parts_pm_per_V": {"r51": -0.49, "r13": -0.4, "r11": -0.15, "r21": 0.24, "r33": 0.07, "r62": 0.09}, "refractive_indices_for_light_polarised": {"at θ = 24° from z and φ = 180° from x": 1.943, "along b": 1.955, "at θ = 66° from z and φ = 0° from x": 1.96}}, "ground_state": {"method": "r²SCAN", "program": "dft", "energy_above_hull_meV_per_atom": 25, "magnetic_order": "none"}, "notes_on_the_results": {"notes": ["The electrons' response keeps r²SCAN's own gap, which is about 1.8 eV on its k-mesh, though a mesh can miss the band edges. The cell is clamped, as above its acoustic resonances, so the part that a piezoelectric strain adds is left out.", "The product n³r is largest for about the same light and field as r.", "The ratio of n³r to the clamped permittivity along the field is largest for about the same light and field as r."]}, "run_times": {"this_property": ["r²SCAN DFPT Raman tensors and χ⁽²⁾ with their ground state (8 atoms, 196 k-points, 1,568-point k-mesh for the density and further k-points of its own for the field's response): 4.3 min on 16 vCPUs (AMD EPYC).", "r²SCAN DFPT Γ-point phonons, permittivity and Born charges with their ground state (8 atoms, 160 k-points, further k-points of its own for the field's response): 1.8 min on 4 vCPUs (AMD EPYC 9R45).", "Together these used 77 vCPU-minutes."]}}